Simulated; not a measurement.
{"formula": "PtSn3S8", "space_group": "R-3m", "property": "infrared spectrum", "method": {"name": "r²SCAN+rVV10, from the harmonic vibrations at Γ and the Born charges, with the response to a field in r²SCAN", "program": "dft", "known_error": "In our tests of r²SCAN on 200 measured infrared and Raman lines of 41 crystals, half of the frequencies were within 1.6% and nine in ten within 7%, soft ones worst, but no intensity was compared with a measurement."}, "notes": ["By symmetry, the optical modes are 3A1g + 4Eg, seen in Raman spectra alone; 5A2u + 7Eu, seen in infrared spectra alone; and 2A1u + A2g, seen in neither.", "Only a few kinds of bond are examined in naming a mode's motion, so it may also stretch others.", "The lines are at their harmonic, transverse frequencies. Stability away from Γ wasn't calculated. Intensities are areas, averaged over directions and for a mole of the formula as it's written. A relative one has the largest as 100, and is null where symmetry forbids the line. Brackets give the direction of the field that is absorbed. Only the main shares of the kinetic energy are given.", "The values leave out spin–orbit coupling.", "The remaining notes are on the crystal's structure and ground state.", "The gap in r²SCAN+rVV10 is typically 20 to 30% too narrow, by our tests."], "structure": {"cell": {"a": 7.252, "c": 17.768}, "sites": [["Pt", "3a", 0, 0, 0], ["Sn", "9e", 0.5, 0, 0], ["S", "6c", 0, 0, 0.2502], ["S", "18h", 0.1565, 0.8435, 0.0778]], "relaxed_in": "r²SCAN+rVV10", "starting_structure": "a calculated one from the Alexandria database"}, "values": {"infrared_active_lines": 12, "strongest_line_cm-1": 237, "its_intensity_km_per_mol": 2025, "total_intensity_km_per_mol": 3442, "highest_polar_longitudinal_frequency_cm-1": 343, "lines": [{"frequency_cm-1": 76, "symmetry": "Eu (⊥ c)", "relative_intensity": 0, "raman_active": false, "kinetic_energy": "Sn 85%"}, {"frequency_cm-1": 101, "symmetry": "A2u (∥ c)", "relative_intensity": 0, "raman_active": false, "kinetic_energy": "Pt 50%, Sn 25%, S 24%"}, {"frequency_cm-1": 108, "symmetry": "A1u", "relative_intensity": null, "raman_active": false, "kinetic_energy": "Sn 88%"}, {"frequency_cm-1": 109, "symmetry": "Eu (⊥ c)", "relative_intensity": 9, "raman_active": false, "kinetic_energy": "Sn 60%, Pt 25%, S 16%"}, {"frequency_cm-1": 170, "symmetry": "Eu (⊥ c)", "relative_intensity": 21, "raman_active": false, "kinetic_energy": "Sn 62%, S 21%, Pt 17%"}, {"frequency_cm-1": 184, "symmetry": "A2u (∥ c)", "relative_intensity": 0, "raman_active": false, "kinetic_energy": "Sn 82%, S 16%"}, {"frequency_cm-1": 201, "symmetry": "Eg", "relative_intensity": null, "raman_active": true, "kinetic_energy": "S 100%", "motion": "stretches Sn–S"}, {"frequency_cm-1": 213, "symmetry": "A2g", "relative_intensity": null, "raman_active": false, "kinetic_energy": "S 100%", "motion": "stretches Sn–S"}, {"frequency_cm-1": 237, "symmetry": "Eu (⊥ c)", "relative_intensity": 100, "raman_active": false, "kinetic_energy": "S 77%, Sn 21%", "motion": "stretches Sn–S"}, {"frequency_cm-1": 247, "symmetry": "Eg", "relative_intensity": null, "raman_active": true, "kinetic_energy": "S 100%"}, {"frequency_cm-1": 257, "symmetry": "Eu (⊥ c)", "relative_intensity": 28, "raman_active": false, "kinetic_energy": "S 76%, Pt 22%", "motion": "stretches Pt–S"}, {"frequency_cm-1": 261, "symmetry": "A1g", "relative_intensity": null, "raman_active": true, "kinetic_energy": "S 100%", "motion": "stretches Sn–S"}, {"frequency_cm-1": 289, "symmetry": "A1u", "relative_intensity": null, "raman_active": false, "kinetic_energy": "S 88%", "motion": "stretches Sn–S"}, {"frequency_cm-1": 292, "symmetry": "Eg", "relative_intensity": null, "raman_active": true, "kinetic_energy": "S 100%", "motion": "stretches Pt–S"}, {"frequency_cm-1": 294, "symmetry": "Eu (⊥ c)", "relative_intensity": 0, "raman_active": false, "kinetic_energy": "S 76%", "motion": "stretches Sn–S"}, {"frequency_cm-1": 302, "symmetry": "A2u (∥ c)", "relative_intensity": 0, "raman_active": false, "kinetic_energy": "S 82%", "motion": "stretches Pt–S and Sn–S"}, {"frequency_cm-1": 317, "symmetry": "Eg", "relative_intensity": null, "raman_active": true, "kinetic_energy": "S 100%", "motion": "stretches Sn–S"}, {"frequency_cm-1": 322, "symmetry": "A2u (∥ c)", "relative_intensity": 0, "raman_active": false, "kinetic_energy": "S 78%, Sn 19%", "motion": "stretches Sn–S"}, {"frequency_cm-1": 323, "symmetry": "A1g", "relative_intensity": null, "raman_active": true, "kinetic_energy": "S 100%", "motion": "stretches Sn–S"}, {"frequency_cm-1": 329, "symmetry": "Eu (⊥ c)", "relative_intensity": 4, "raman_active": false, "kinetic_energy": "S 87%", "motion": "stretches Sn–S"}, {"frequency_cm-1": 336, "symmetry": "A1g", "relative_intensity": null, "raman_active": true, "kinetic_energy": "S 100%", "motion": "stretches Pt–S"}, {"frequency_cm-1": 337, "symmetry": "A2u (∥ c)", "relative_intensity": 5, "raman_active": false, "kinetic_energy": "S 68%, Sn 20%", "motion": "stretches Sn–S and Pt–S"}]}, "ground_state": {"method": "r²SCAN+rVV10", "program": "dft", "energy_above_hull_meV_per_atom": 15, "magnetic_order": "none"}, "notes_on_the_results": {"notes": ["The Born charges, as means over directions and each element's atoms, are 0.25 for Pt, 3.87 for Sn and −1.48 for S. A line's dipole needn't follow from the mean Born charges, since their principal values run from −0.09 to 0.42 for Pt, from 1.33 to 5.76 for Sn and from −2.64 to −0.41 for S."]}, "run_times": {"this_property": ["r²SCAN+rVV10 finite-difference Γ-point phonons with their ground state (12 atoms, 108 k-points): 60 s on 16 vCPUs (AMD EPYC).", "r²SCAN DFPT permittivity and Born charges with their ground state (12 atoms, 108 k-points, further k-points of its own for the field's response): 37 s on 16 vCPUs (AMD EPYC).", "Together these used 26 vCPU-minutes."]}}